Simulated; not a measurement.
{"formula": "PdGeTe3", "space_group": "C2/m", "property": "band gap under pressure", "method": {"name": "r²SCAN+rVV10, from cells of slightly less and more volume with the shape and atoms relaxed, at 0 K", "program": "dft", "known_error": "In our tests of r²SCAN on nine mostly stiff crystals without moments, the gap's dE/d ln V was on average 1.0 eV from the measured one and its dE/dP 7 meV per GPa, though a soft crystal's error per GPa can be many times that."}, "notes": ["Its molecules, chains or layers are only weakly bound to one another, so the modulus, and any slope per GPa, is rough.", "The slopes leave out spin–orbit coupling, which can change them.", "The remaining notes are on the crystal's structure and ground state.", "Without spin–orbit coupling, a narrow gap in r²SCAN+rVV10 of a compound of Sb, Te, Hg or Tl can be too wide as well as too narrow."], "values": {"gap_slope_with_pressure_meV_per_GPa": -148, "gap_slope_with_log_volume_eV": 3.1, "least_direct_gap_slope_with_log_volume_eV": 2.73, "hydrostatic_bulk_modulus_GPa": 21.0}, "structure": {"cell": {"a": 15.896, "b": 3.938, "c": 9.959, "beta": 104.41}, "sites": [["Pd", "4i", 0.1203, 0, 0.4692], ["Ge", "4i", 0.4112, 0, 0.1941], ["Te", "4i", 0.1322, 0, 0.979], ["Te", "4i", 0.3097, 0, 0.3639], ["Te", "4i", 0.4207, 0, 0.7083]], "relaxed_in": "r²SCAN+rVV10", "starting_structure": "a calculated one from the Open Quantum Materials Database"}, "ground_state": {"method": "r²SCAN+rVV10", "program": "dft", "energy_above_hull_meV_per_atom": 82, "band_gap_eV": 0.28, "band_gap_with_spin_orbit_eV": 0.32, "magnetic_order": "none"}, "notes_on_the_results": {"notes": ["With 1% less and more volume (steps of 0.01 in ln V), and the shape and atoms relaxed, the pressure changes by +0.22 and −0.20 GPa, which is a bulk modulus of 21.0 GPa. Each 1% of volume changes a by 0.42%, b by 0.06% and c by 0.54%, and the angles too.", "The r²SCAN+rVV10 gap changes by −30 meV when squeezed and by +32 meV when stretched, so dE/d ln V is 3.10 eV and dE/dP is −148.0 meV per GPa.", "The least direct gap changes by −26 meV when squeezed and by +29 meV when stretched, so its dE/d ln V is 2.73 eV and its dE/dP is −130.5 meV per GPa."]}, "run_times": {"this_property": ["r²SCAN+rVV10 relaxation in a fixed cell, 9 runs (10 atoms, 120 k-points): from 10 s (4 steps) to 87 s (6 steps) on 16 vCPUs, summing to 5.0 min.", "r²SCAN+rVV10 single point with band energies, 3 runs (10 atoms, 96 k-points, bands at 144 k-points): 23 to 27 s each on 16 vCPUs (Intel Xeon), summing to 77 s.", "Together these used 1.7 vCPU-hours."]}}